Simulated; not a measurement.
{"formula": "ScMgPt2", "space_group": "P4/mmm", "property": "phonon-limited electrical resistivity", "method": {"name": "An attempt at harmonic phonons and their coupling to the electrons by linear response in PBEsol, with spin–orbit coupling", "program": "dft", "known_error": "In our tests on 16 heavy metals it gave 0.6 to 1.3 times the measured resistivities, and typically 0.85 times."}, "notes": ["The second relaxation has no spin–orbit coupling.", "It's in PBEsol since we don't run r²SCAN's linear response with spin–orbit coupling."], "structure": {"cell": {"a": 3.338, "c": 5.963}, "sites": [["Sc", "1a", 0, 0, 0], ["Mg", "1b", 0, 0, 0.5], ["Pt", "2h", 0.5, 0.5, 0.2544]], "relaxed_in": "r²SCAN", "starting_structure": "a calculated one from the Open Quantum Materials Database"}, "values": {"resistivity_300K_microohm_cm": null}, "ground_state": {"method": "r²SCAN", "program": "dft", "energy_above_hull_meV_per_atom": 0, "magnetic_order": "none"}, "notes_on_the_results": {"notes": ["No value is given. In PBEsol it has an imaginary harmonic phonon, of 2.1i meV at q = (0.33, 0.33, 0) in the reciprocal axes of the cell that is given. The crystal may distort, or be held by its atoms' own motion, or the functional may be wrong. A mode this small can also come from too few k-points. In that phonon, Pt has 61% of the atoms' mean square displacement, Mg 28% and Sc 11%. That displacement is 100% in the plane of a and b. Of the mean square motion between Pt and its nearest neighbours (Mg, Sc and Pt), 2% is along the bonds and the rest across them. The interpolated phonons have a larger imaginary one, of 3.6i meV, which may be a real instability or the interpolation's fault. For the linear response, the crystal was first relaxed again in PBEsol, where its volume is 1.6% smaller."]}, "run_times": {"this_property": ["PBEsol single point (4 atoms, 128 k-points): 4 s on 4 vCPUs (Intel Xeon).", "PBEsol relaxation, 2 runs (4 atoms, 5 steps): 12 s (576 k-points) and 21 s (3,150 k-points) on 4 vCPUs (Intel Xeon).", "PBEsol+SOC DFPT electron–phonon coupling with its ground state, Boltzmann resistivity and Eliashberg equations, completed despite an imaginary phonon (4 atoms, 486 k-points, 18-point q-mesh, 18,000-point fine k- and q-mesh): 45 min on 60 vCPUs (Intel Xeon).", "Together these used 45 vCPU-hours."]}}